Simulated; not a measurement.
{"formula": "SmTe2", "space_group": "P4/nmm", "property": "Seebeck coefficient against doping and temperature", "of": {"carriers": "holes"}, "method": {"name": "Boltzmann equation at a constant relaxation time, on HSE06's bands without spin–orbit coupling, as our own script fitted them to its levels and r²SCAN's", "program": "Our DFT code and BoltzTraP2 26.3.1", "known_error": "In our tests on five undoped semimetals at 300 K, it had the wrong sign in two, and missed the measured coefficients by 8 to 79 μV/K, while it gave another, Fe₂VAl, a false gap of about 1 eV. In later tests with our DFT code on ScAs and WSi₂, whose bands overlap by over 1 eV, it had the right signs, and missed their small coefficients by up to 7 μV/K. Our only test on a doped crystal whose bands overlap by over 0.1 eV in r²SCAN was Cu₃SbSe₄, which is really a semiconductor, and there it missed measured coefficients by up to 370 μV/K. Those tests were with spin–orbit coupling."}, "notes": ["Each mass is that of one parabolic band with as many holes and the same conductivity or Seebeck coefficient. Those are of the holes alone, and count the undoped crystal's own among them. The Seebeck mass is null where no such band was found.", "While one sign of carrier conducts, the coefficient depends on how the relaxation time changes with energy, and not on its length. The second set of values has scattering in proportion to the density of states, which in doped crystals missed measurements by more, nearly always falling short, and sometimes had the wrong sign. Among undoped semimetals it had the measured sign in CoSi, NbP, NbAs, TaAs and ScAs, but on r²SCAN's bands not in Fe₂VAl.", "Doping only moves the Fermi level in the static crystal's bands, which is crude at 10²¹ per cm³. Phonon drag and polarons are left out, and whether the crystal can be so doped or so heated isn't calculated.", "The remaining notes are on the crystal's structure and ground state.", "Sm is calculated as trivalent, with its 4f electrons held in the core, so their moment and levels are left out. Its PAW file is pslibrary's, regenerated with an added f projector that was set by agreement with VASP.", "The ground state's values with spin–orbit coupling are our DFT code's without it, plus the changes that VASP finds in r²SCAN, since our DFT code can't add it with our PAW files that hold 4f electrons in the core."], "caution": "Some of these results are doubtful; see the notes after them.", "values": {"seebeck_coefficient_microvolt_per_K": null}, "structure": {"origin_choice": 2, "cell": {"a": 4.466, "c": 8.971}, "sites": [["Sm", "2c", 0.25, 0.25, 0.2708], ["Te", "2a", 0.75, 0.25, 0], ["Te", "2c", 0.25, 0.25, 0.6299]], "relaxed_in": "r²SCAN+rVV10", "starting_structure": "a calculated one from the Materials Project"}, "ground_state": {"method": "r²SCAN+rVV10", "program": "our DFT code", "energy_above_hull_meV_per_atom": 16, "magnetic_order_without_4f_moments": "none"}, "notes_on_the_results": {"notes": ["The fit to HSE06's levels misses by more than our check allows. The interpolation misses further points by about 15 meV, which is more than our check allows. So the figures are only a guide, and aren't counted as this crystal's values.", "The bands are r²SCAN's, corrected by a fit to HSE06's own levels at 97 k-points. Near the edges the fit misses a point that is left out of it by about 35 meV, on average.", "The bands have an overlap of 4.87 eV, against an overlap of 4.30 eV in r²SCAN. A narrow gap or an overlap can change much with the method, and these results with it. The 4f electrons of Sm are held in the core. That leaves out their moments, which would scatter the carriers, and their levels, which may lie in the gap and trap them.", "Within 0.3 eV of their top, the valence bands have maxima at a point near k = (0.5, 0.5, 0.08) (2 valleys). Here k is in the reciprocal axes of the conventional cell. Valleys with a barrier of under 15 meV between them count as one.", "These bands leave out spin–orbit coupling, which our DFT code can't give with the PAW files that we made to hold 4f in the core. It would change the coefficient wherever it splits or moves a band's edge. In VASP's r²SCAN, the bands have an overlap of 4.19 eV with it, and an overlap of 4.31 eV without.", "BoltzTraP2 interpolated the bands from 688 k-points that symmetry leaves distinct, and misses further points in and around the overlap by about 15 meV.", "If the real crystal has a gap, even HSE06 may leave it too narrow or closed, since the structure was relaxed without one, which can move the bonds that set it.", "The undoped crystal's own electrons and holes change the coefficient by 10 μV/K or more up to 10²⁰ per cm³ at 300 K, up to 10²¹ at 600 K and up to 10²¹ at 900 K, and the second set's often at heavier doping and lower temperature too. Those values, of which some even have their sign reversed, hang on the overlap, and on giving electrons and holes the same relaxation time.", "The undoped values hang on the overlap, and the coefficient above all on the assumption that electrons and holes have the same relaxation time.", "The values without an axis are for grains of all orientations side by side. It can conduct under 5% as well along c as it does at best, so the coefficient there is of little use, and a few carriers of the other sign can set it.", "The highest power factor is sought among the dopings of 10¹⁷ to 10²¹ per cm³ that give the coefficient the carriers' own sign, and leave the Fermi level within 0.5 eV of the overlap. At 600 and 900 K it is still rising at one of those limits. At 300, 600 and 900 K its coefficient is under 100 μV/K in size, so the carriers' own conduction of heat would leave a poor thermoelectric."]}, "run_times": {"this_property": ["Our DFT code, r²SCAN single point, 2 runs (6 atoms): 7 s (75 k-points) and 14 s (486 k-points) on 4 vCPUs (AMD EPYC).", "Our DFT code, r²SCAN single point with band energies, 6 runs (6 atoms, 294 k-points): from 9 s (bands at 9 k-points) to 18 s (bands at 163 k-points) on 4 vCPUs (AMD EPYC), summing to 78 s.", "Our DFT code, r²SCAN single point with band energies, 2 runs (6 atoms, 294 k-points): 10 s (bands at 260 k-points) and 11 s (bands at 258 k-points) on 16 vCPUs (AMD EPYC).", "Gaussian-process model of a hybrid's correction to the bands, 5 runs: 1 s each on 4 vCPUs, summing to 5 s.", "Our DFT code, HSE06 single point with band energies, 4 runs (6 atoms, 75 k-points, light settings): from 2.2 min to 3.4 min (both of those: bands at 20 k-points) on 16 vCPUs (AMD EPYC), summing to 12 min.", "BoltzTraP2, band interpolation and Boltzmann transport (6 atoms, 18 bands, 688 irreducible k-points): 21 s on 4 vCPUs (Intel Xeon).", "BoltzTraP2, band interpolation and search for valleys (6 atoms, 18 bands, 688 irreducible k-points): 13 s on 4 vCPUs (Intel Xeon).", "Together these used 3.4 vCPU-hours."]}}